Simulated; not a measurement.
{"material": "amorphous P₅Se₅₁S₄₄", "nominal_atomic_percent": {"P": 5.0, "S": 44.0, "Se": 51.0}, "how_its_cells_were_made": "A learned potential (a NEP) cooled 6 melts of about 100 atoms (starting temperature 1200 K) at 0.7 K/ps, under 0.3 GPa, and another, PET-MAD, annealed them. VASP, in r²SCAN+rVV10 without spin, then relaxed each glass's atoms and volume at 0 K. The melts were cooled under a load, which was chosen to bring six trial glasses near their measured densities. So fast a quench leaves more disorder than a real glass has, and the composition may really crystallise or unmix.", "cell": "Number 5 of 6. One cell's values scatter about the glass's.", "atoms_in_the_cell": {"P": 4, "S": 44, "Se": 51}, "structure": {"method": "A learned potential's quench, last relaxed in r²SCAN+rVV10 by our DFT code.", "cubic_cell_side_angstrom": 14.261, "positions_angstrom": {"P": [[7.01, 13.92, 10.69], [6.61, 5.65, 6.05], [9.24, 13.38, 10.56], [12.05, 13.61, 4.91]], "S": [[13.5, 13.79, 9.73], [2.35, 1.93, 12.61], [0.57, 12.64, 12.91], [10.17, 9.5, 3.0], [7.73, 2.89, 12.49], [6.16, 3.0, 3.46], [9.5, 14.15, 8.57], [7.32, 4.89, 1.04], [12.19, 13.38, 2.77], [1.78, 1.08, 3.2], [8.12, 9.63, 2.85], [2.65, 7.98, 3.25], [13.7, 6.52, 11.37], [7.8, 4.11, 6.72], [11.02, 1.22, 4.98], [4.92, 10.46, 4.75], [9.67, 6.73, 6.48], [6.8, 1.42, 9.45], [4.43, 4.58, 13.41], [8.39, 5.11, 10.14], [3.11, 4.76, 4.54], [7.54, 13.18, 1.65], [4.15, 0.76, 5.41], [6.38, 14.0, 12.52], [2.93, 12.81, 10.53], [12.62, 2.51, 4.75], [10.39, 6.22, 4.65], [0.13, 5.15, 12.66], [12.8, 12.32, 13.16], [8.84, 11.29, 10.25], [4.3, 13.47, 9.17], [3.17, 3.69, 9.67], [8.02, 4.89, 12.16], [7.56, 0.94, 6.05], [5.1, 9.14, 9.06], [1.48, 10.64, 5.7], [6.06, 12.43, 9.48], [7.8, 7.52, 6.26], [9.31, 13.58, 0.75], [8.84, 1.72, 9.25], [10.25, 7.19, 13.33], [14.04, 5.95, 4.05], [7.07, 13.35, 5.36], [14.03, 12.57, 2.38]], "Se": [[0.29, 12.01, 6.88], [5.79, 2.35, 5.71], [11.07, 10.11, 1.08], [4.43, 2.43, 12.71], [10.98, 12.1, 5.89], [1.23, 2.81, 6.4], [2.08, 4.95, 6.57], [8.47, 12.88, 3.73], [14.21, 5.78, 9.24], [11.96, 8.16, 0.06], [13.58, 7.97, 4.7], [4.36, 7.92, 7.38], [12.6, 3.8, 13.08], [2.97, 2.43, 1.99], [0.96, 14.16, 1.44], [12.35, 10.79, 11.67], [8.88, 10.72, 12.43], [12.37, 1.29, 10.37], [12.66, 8.03, 6.88], [6.65, 6.98, 0.86], [10.52, 5.76, 10.11], [7.16, 7.68, 3.08], [4.85, 11.7, 2.88], [4.23, 6.55, 4.11], [2.95, 1.34, 7.17], [3.46, 9.25, 10.53], [9.71, 2.03, 12.96], [1.24, 9.22, 13.01], [2.73, 7.68, 13.87], [4.97, 5.76, 11.63], [6.84, 9.64, 12.7], [5.31, 5.82, 7.92], [13.16, 1.6, 12.65], [9.45, 4.92, 1.64], [1.76, 11.3, 14.2], [0.32, 7.86, 8.24], [12.57, 5.28, 2.43], [9.23, 4.4, 3.95], [3.6, 11.39, 6.19], [14.17, 14.02, 5.69], [1.6, 2.47, 10.45], [5.2, 1.56, 2.18], [1.64, 6.95, 1.62], [2.06, 10.95, 9.7], [4.38, 9.95, 1.25], [9.72, 1.51, 0.97], [13.1, 3.03, 2.64], [2.93, 5.79, 10.47], [12.11, 12.09, 9.63], [5.04, 10.96, 13.53], [10.19, 7.82, 11.18]]}}, "density": {"method": "The volume that VASP's r²SCAN+rVV10 gave after the learned potential's quench.", "known_error": "It was about 4% under the measured density in 32 chalcogenide glasses and films.", "g_per_cm3": 3.18}, "thermal_conductivity": {"method": "Calculated by the harmonic theory of Allen and Feldman, in r²SCAN+rVV10 without spin, by our plane-wave PAW DFT code. That relaxed the cell's atoms again at its volume, to 0.003 eV/Å, and found its force constants by perturbation theory, at 300 eV and Γ. They were interpolated to 4×4×4 wavevectors, with the long-ranged forces of the Born charges. A mode's diffusivity sums its couplings to the others by the heat flux, and we gave that sum's delta function a Gaussian's standard deviation of 0.47 meV, which is four spacings of the lower half of the modes. The modes have Bose–Einstein statistics, and the structure is frozen at every temperature. Anharmonicity, the long free paths of sound waves, any electrons' heat and a film's interfaces are left out.", "known_error": "It usually reads low, and it failed its check on changes. For about 35 chalcogenide glasses and films at room temperature, it gave a median of about 0.75 of the measured value, and 0.6 to 1.15 for eight in ten. Most bulk selenides read about 0.7, as did Ge₂Sb₂Te₅, the best-measured film, while one laboratory's films and two Te-rich glasses mostly read high. It followed the changes among bulk Ge–Ga–Se glasses, but among like tellurides it did worse than assuming none. Other temperatures are unchecked, and many such glasses soften or crystallise below 600 K.", "at_300_k_w_per_m_k": 0.121, "along_x_y_and_z_at_300_k_w_per_m_k": [0.135, 0.112, 0.116], "by_temperature_w_per_m_k": {"100 K": 0.113, "150 K": 0.118, "200 K": 0.12, "250 K": 0.121, "300 K": 0.121, "400 K": 0.122, "500 K": 0.122, "600 K": 0.122}}, "dielectric_response": {"method": "Perturbation theory in r²SCAN+rVV10 by our DFT code, on one shifted k-point, with the ions' part from the harmonic modes at Γ. One soft mode can dominate that part in a cell.", "known_error": "These weren't checked against measurements, and defect levels in a quenched cell's gap can inflate them. In 99 chalcogenide cells the electronic constant was a median 6% above that of a method in VASP, and the static one 9%.", "electronic_dielectric_constant": 5.88, "static_dielectric_constant": 8.22, "mean_born_charges_e": {"P": 1.63, "S": -0.3, "Se": 0.13}}, "run_times": ["r²SCAN+rVV10 relaxation, perturbation theory with a field and Allen–Feldman sums in our DFT code (99 atoms): 773 s on 16 vCPUs (AMD EPYC)."]}